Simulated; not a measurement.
{"formula": "C13H14Br2", "space_group": "P-1", "property": "refractive index and optical absorption", "method": {"name": "r²SCAN+rVV10 by independent particles, moved to HSE06's gap, without excitons, local fields, phonons or spin–orbit coupling", "program": "dft", "known_error": "In our tests on three crystals of molecules or rare-gas atoms the refractive index was 6 to 9% too high, partly because their relaxed cells are denser than the measured ones."}, "notes": ["The onsets rest on HSE06's gap, which is too narrow in such crystals, and leave out excitons, which lower a real edge and so take back much of that error, or reverse it. In our two tests, that gap lay 0.3 and 0.4 eV above the measured edge of absorption.", "Coordinates of k are in the reciprocal axes of the conventional cell.", "The remaining notes are on the crystal's structure and ground state.", "In a crystal of molecules, the gap in r²SCAN+rVV10 was typically 35 to 45% narrower than by G₀W₀ in our tests."], "structure": {"cell": {"a": 7.323, "b": 9.306, "c": 9.867, "alpha": 111.29, "beta": 96.14, "gamma": 100.04}, "sites": [["C", "2i", 0.0313, 0.2507, 0.0564], ["C", "2i", 0.0633, 0.6518, 0.8309], ["C", "2i", 0.1345, 0.4153, 0.1681], ["C", "2i", 0.1862, 0.6819, 0.7306], ["C", "2i", 0.1863, 0.6594, 0.5723], ["C", "2i", 0.2446, 0.6042, 0.8288], ["C", "2i", 0.259, 0.985, 0.7341], ["C", "2i", 0.2689, 0.8165, 0.6971], ["C", "2i", 0.3095, 0.4583, 0.8142], ["C", "2i", 0.3725, 0.0311, 0.2919], ["C", "2i", 0.3832, 0.0104, 0.1347], ["C", "2i", 0.4104, 0.6171, 0.9361], ["C", "2i", 0.4437, 0.9385, 0.7489], ["H", "2i", -0.0092, 0.2355, 0.9421], ["H", "2i", 0.0692, 0.1495, 0.0722], ["H", "2i", 0.0551, 0.6473, 0.5022], ["H", "2i", 0.1598, 0.5087, 0.1267], ["H", "2i", 0.2449, 0.4233, 0.2547], ["H", "2i", 0.2251, 0.372, 0.8461], ["H", "2i", 0.2129, 0.0476, 0.836], ["H", "2i", 0.2241, 0.0211, 0.6434], ["H", "2i", 0.2829, 0.5923, 0.5166], ["H", "2i", 0.3413, 0.0988, 0.0987], ["H", "2i", 0.3483, 0.8904, 0.0519], ["H", "2i", 0.3939, 0.6357, 0.0486], ["H", "2i", 0.3826, 0.4084, 0.7244], ["H", "2i", 0.4503, 0.3303, 0.0744], ["Br", "2i", 0.2786, 0.2092, 0.4114], ["Br", "2i", 0.2917, 0.8465, 0.3357]], "relaxed_in": "r²SCAN+rVV10", "starting_structure": "a measured one from the Crystallography Open Database"}, "values": {"refractive_index_at_long_wavelengths": 1.7, "electronic_permittivity": 2.88, "refractive_index_at_589_nm": 1.72, "refractive_index_at_589_nm_by_polarisation": {"at 38° from c": 1.67, "at 29° from a": 1.73, "at 18° from b": 1.76}, "birefringence_at_long_wavelengths": 0.086, "birefringence_at_589_nm": 0.094, "abbe_number": 45, "onset_of_direct_absorption_at_1_per_μm_eV": 5.41, "onset_above_band_gap_eV": 0.13, "onset_of_direct_absorption_at_10_per_μm_eV": 6.2, "direct_absorption_at_589_nm_per_μm": 0, "efficiency_of_an_ideal_solar_cell_0.5_μm_thick_by_direct_absorption_percent": 0.0}, "ground_state": {"method": "r²SCAN+rVV10", "program": "dft", "energy_above_hull_meV_per_atom": 352, "magnetic_order": "none"}, "notes_on_the_results": {"notes": ["Every transition is moved up by 1.09 eV, which makes the least direct gap 5.28 eV, as in HSE06. That is also its band gap.", "The transition across r²SCAN+rVV10's least direct gap, at a point near k = (−0.46, 0.32, 0.34), is weak: its Kane energy 2|p|²/m is 0.01 eV, as a mean over polarisations. The first transition at that point whose mean Kane energy is 1 eV or more lies 2.52 eV higher.", "Some polarisation reaches 1 per μm at 5.35 eV, and at 5.59 eV all of them do, a spread of 0.24 eV. The first polarisation lies at 28° from b and the last at 23° from a, 79° apart.", "Up to 12 eV, the mean ε₂, smoothed by 0.1 eV, has 5 peaks, of which the lowest in energy and the most prominent are 0.45 at 5.7 eV, 1.4 at 6.4 eV, 4.0 at 9.0 eV and 3.5 at 11.7 eV.", "The remaining notes are on the crystal's structure and ground state.", "Its volume ends 6% smaller than in the measured structure from which it began. The calculation leaves out thermal and zero-point expansion."]}, "run_times": {"this_property": ["HSE06 single point with band energies (58 atoms, 12 k-points, bands at 8 k-points): 39 s on 32 vCPUs (Intel Xeon).", "r²SCAN+rVV10 single point with independent-particle optics (58 atoms, 36 k-points, 224 bands, k·p interpolation between the k-points): 55 s on 16 vCPUs (Intel Xeon).", "r²SCAN+rVV10 single point with independent-particle optics (58 atoms, 36 k-points, 1 k-point for the optics, 89 empty bands): 25 s on 16 vCPUs (AMD EPYC).", "Together these used 42 vCPU-minutes."]}}